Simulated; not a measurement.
{"formula": "Ba6Pd2HBr3", "space_group": "C2/m", "property": "orbital make-up of the electronic states", "method": {"name": "r²SCAN+rVV10, with Löwdin's projections of the states", "program": "our DFT code", "known_error": "In our tests on 61 crystals, our DFT code and VASP agreed within 0.05 eV on a centre and 1 point on a share nine times in ten, but another choice of orbitals often changes a share by 10 to 60% of itself, and typically moves a centre by 0.1 eV, or by 0.3 for an early metal's d and 0.7 for a metal's p."}, "notes": ["Our DFT code projects the states on free atoms' orbitals, made orthogonal by Löwdin's method, and our own script averages over energy, so counts and shares are approximate.", "A shell's centre is the mean energy of the middle 80% of its filled states, over all its element's atoms, and its marks are the means around their 10% and 90% points. Its count includes its share of the bonds, so a formally empty shell has one too.", "Energies are from the Fermi level, and states are counted down to −12 eV, or −17 for Ba 5p and Br 4p. A shell may have gaps between its marks, so its centre is a mean and needn't be a level. Weight in a distant band can pull a mark far out, and the centre too.", "Densities of states are of both spins, and are converged to about 5%, except beside narrow peaks and in dips. Those at the Fermi level are averaged over about 0.1 eV, so beside a steep edge they take in its tail.", "The rest of the states lies in shells that aren't named, such as most elements' outer s, or in no orbital, as between the atoms. Most metals' empty p shells aren't projected on, so their neighbours' counts and shares take in part of that weight.", "The empty d shell of Ba is projected on for the shares, and not for the counts.", "The d shell of Ba is wide enough to take in part of the neighbours' states, so its weight at the Fermi level can be too high.", "These states are calculated without spin–orbit coupling, which would split Ba 5p and Br 4p."], "values": {"filled_shells": {"Ba 5p": {"electrons_per_atom": 5.9, "centre_eV": -14.6, "lower_mark_eV": -14.8, "upper_mark_eV": -14.4}, "Pd 4d": {"electrons_per_atom": 9.7, "centre_eV": -3.18, "lower_mark_eV": -3.4, "upper_mark_eV": -3.0}, "H 1s": {"electrons_per_atom": 1.6, "centre_eV": -4.18, "lower_mark_eV": -4.2, "upper_mark_eV": -3.8}, "Br 4p": {"electrons_per_atom": 5.8, "centre_eV": -5.67, "lower_mark_eV": -6.0, "upper_mark_eV": -5.3}}, "states_at_the_fermi_level_per_eV_per_atom": 0.68, "mean_states_per_eV_per_atom_in_ranges_from_the_fermi_level": {"−1.5 to 0 eV": 0.22, "−0.3 to 0 eV": 0.56, "0 to 0.3 eV": 0.56, "0 to 1.5 eV": 0.81}, "shares_at_the_fermi_level_percent": {"Ba 5d": 74, "Br 4p": 3, "Pd 4d": 1, "the rest": 22}, "states_at_the_fermi_level_per_eV_per_atom_of_its_element": {"Ba 5d": 1.01, "Pd 4d": 0.054, "H 1s": 0.008, "Br 4p": 0.068}}, "structure": {"cell": {"a": 7.612, "b": 13.175, "c": 8.642, "beta": 107.07}, "sites": [["Ba", "4i", 0.2549, 0, 0.784], ["Ba", "8j", 0.2342, 0.1629, 0.2134], ["Pd", "4g", 0, 0.3339, 0], ["H", "2a", 0, 0, 0], ["Br", "2d", 0, 0.5, 0.5], ["Br", "4h", 0, 0.1709, 0.5]], "relaxed_in": "r²SCAN+rVV10", "starting_structure": "a calculated one from the Alexandria database"}, "ground_state": {"method": "r²SCAN+rVV10", "program": "our DFT code", "energy_above_hull_meV_per_atom": 55, "magnetic_order": "none"}, "notes_on_the_results": {"notes": ["Within 1.5 eV of the Fermi level the density of states, per eV and atom and averaged over about 0.1 eV, is highest (1.23) at +0.70 eV. Unaveraged, it is under 0.002, as in a gap or a very light band, from about −1.52 to −1.17 eV."]}, "run_times": {"this_property": ["Our DFT code, r²SCAN+rVV10 single point with density of states, 2 runs (12 atoms, 180 k-points, 968-point k-mesh for the density of states): 91 to 92 s each on 16 vCPUs (Intel Xeon).", "Of these, the runs added for the analysis of the shells (methods run: r²SCAN+rVV10) used 24 vCPU-minutes.", "Of these, the runs added for the analysis of the Fermi level (methods run: r²SCAN+rVV10) used 25 vCPU-minutes.", "A calculation may also rest on runs that weren't added for it."]}}